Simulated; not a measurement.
{"formula": "B2CS", "space_group": "I-42d", "property": "large polarons", "method": {"name": "r²SCAN, by Fröhlich's model and Feynman's solution of it, from the band masses, the Born charges and the vibrations at Γ", "program": "dft", "known_error": "In our tests on six simple semiconductors and halides, the electrons' coupling lay within 20% of the value that follows from measurements in five (listed by Devreese, arXiv:cond-mat/0004497) and was half of it in CuCl (whose measured phonon we took from memory), and holes, edges of d or f bands and compounds of Pb, Bi or Po weren't tested."}, "notes": ["Masses are in electron masses, at the polar phonons' energy from each band edge, and α is the Fröhlich coupling. The model leaves out short-range forces, which can trap a carrier whatever its α.", "Here k is in the reciprocal vectors of the cell that is given.", "The remaining notes are on the crystal's structure and ground state.", "The gap in r²SCAN is typically 20 to 30% too narrow, by our tests."], "values": {"electron_frohlich_coupling": 0.167, "electron_polaron_binding_meV": 20, "electron_polaron_mass_m_e": 0.41, "hole_frohlich_coupling": 0.161, "hole_polaron_binding_meV": 19, "hole_polaron_mass_m_e": 0.43, "mean_longitudinal_polar_phonon_meV": 117}, "structure": {"cell": {"a": 4.149, "c": 8.201}, "sites": [["B", "8d", 0.1853, 0.25, 0.125], ["C", "4a", 0, 0, 0], ["S", "4b", 0, 0, 0.5]], "relaxed_in": "r²SCAN", "starting_structure": "a calculated one from the Alexandria database"}, "ground_state": {"method": "r²SCAN", "program": "dft", "energy_above_hull_meV_per_atom": 75, "magnetic_order": "none"}, "notes_on_the_results": {"notes": ["ε∞ is 7.43 and ε₀ is 8.91, and 1/ε∞ − 1/ε₀, as a mean over directions, is 0.0223. The longitudinal polar modes that screen most lie between 92 and 131 meV.", "Electrons, at a point near k = (0, 0, 0.24): the conductivity mass is 0.40, and α uses ⟨√m⟩² = 0.49. Summed over the polar modes, α is 0.17, and with a mean phonon of 117 meV the length √(ħ/2mω) is 8.1 Å. The polaron is bound by 19.6 meV, and its mass is 0.41. With the band's anisotropy, the coupling adds to the polaron's mass, to first order, as α = 0.22 would in a round band. By direction and band, the masses run from about 0.25 to 9.4 or more, so one mass stands for them only roughly. At Γ the conduction bands are within 0.02 eV of this edge, which a parabola with that conductivity mass wouldn't be, so the electrons' values are rough.", "Holes, at Γ: the conductivity mass is 0.41, and α uses ⟨√m⟩² = 0.45, over 2 bands. Summed over the polar modes, α is 0.16, and with a mean phonon of 117 meV the length √(ħ/2mω) is 8.5 Å. The polaron is bound by 19.0 meV, and its mass is 0.43. With the band's anisotropy, the coupling adds to the polaron's mass, to first order, as α = 0.19 would in a round band. By direction and band, the masses run from about 0.18 to 2.5 or more, so one mass stands for them only roughly.", "Each band within 0.12 eV of an edge is calculated out to 0.4 Å⁻¹ from it, and interpolated smoothly between the calculated directions. The conductivity mass is from the carriers' mean squared speed in those bands, by Boltzmann's weights. Their kT is set to two fifths of the phonons' energy, so that a parabolic band's current would be carried at that energy.", "For the coupling and the range of masses, a band is taken as a parabola in each direction, which understates α and the polaron's mass where it flattens further out. Where it doesn't reach the phonons' energy, the parabola is fitted where it comes nearest to that, and is rough. In the coupling, a split-off band counts by its Boltzmann factor at 300 K, or is left out if it's over 0.04 eV away and flat in some direction. A polaron's mass is the conductivity mass times the factor that Feynman's whole solution gives for the ellipsoid that best fits its band."]}, "run_times": {"this_property": ["r²SCAN DFPT Γ-point phonons, permittivity and Born charges with their ground state (8 atoms, 200 k-points, 11×11×11 k-mesh for the density and further k-points of its own for the field's response): 18 s on 16 vCPUs (AMD EPYC).", "r²SCAN single point with band energies, 3 runs (8 atoms, 128 k-points): from 6 s (bands at 49 k-points) to 26 s (bands at 169 k-points) on 4 vCPUs, summing to 38 s.", "Together these used 7.3 vCPU-minutes."]}}